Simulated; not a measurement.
{"formula": "IrBiSb", "space_group": "P2_1/c", "property": "refractive index and optical absorption", "method": {"name": "r²SCAN with spin–orbit coupling, by independent particles, with the shift that would give HSE06's gap without the coupling, and without excitons, local fields or phonons", "program": "dft", "known_error": "In our tests it missed 15 measured gaps of compounds of Tl, Pb or Bi by 0.4 eV on average, mostly too low, and eight refractive indices were 4% too high."}, "notes": ["Each transition is smeared by 0.1 eV, which limits how well an onset is placed.", "The onsets share the error of HSE06's gap. In our tests on nine compounds of Pd, Pt or Ir without moments, none an oxide, fluoride or chloride, HSE06 missed the measured gap by 0.3 eV on average, either way.", "The remaining notes are on the crystal's structure and ground state.", "Without spin–orbit coupling, the gap in r²SCAN of a compound of Pb, Bi or Po can be far wider than the real one, as it is in PbTe and Bi₂Te₃."], "caution": "Some of these results are doubtful; see the notes after them.", "structure": {"cell": {"a": 6.804, "b": 6.716, "c": 6.877, "beta": 114.97}, "sites": [["Ir", "4e", 0.2182, 0.0074, 0.2076], ["Bi", "4e", 0.351, 0.6362, 0.1263], ["Sb", "4e", 0.1524, 0.1391, 0.8278]], "relaxed_in": "r²SCAN", "starting_structure": "a calculated one, made by putting other elements into a structure from the Materials Project or the Crystallography Open Database and relaxing it with the learned potential PET-OMat"}, "values": {"refractive_index_at_long_wavelengths": 5.29, "electronic_permittivity": 28.0, "refractive_index_at_589_nm": 4.51, "refractive_index_at_589_nm_by_polarisation": {"at 49° from a": 4.25, "along b": 4.33, "at 24° from c": 4.93}, "birefringence_at_long_wavelengths": 0.507, "birefringence_at_589_nm": 0.685, "abbe_number": null, "onset_of_direct_absorption_at_1_per_μm_eV": 0.69, "onset_above_band_gap_eV": 0.43, "onset_of_direct_absorption_at_10_per_μm_eV": 0.99, "direct_absorption_at_589_nm_per_μm": 45, "efficiency_of_an_ideal_solar_cell_0.5_μm_thick_by_direct_absorption_percent": 2.6}, "ground_state": {"method": "r²SCAN", "program": "dft", "energy_above_hull_meV_per_atom": 0, "magnetic_order": "none"}, "notes_on_the_results": {"notes": ["Every transition is moved up by 0.20 eV, which without the coupling would make the least direct gap 0.61 eV, as in HSE06. The coupling leaves r²SCAN's least direct gap as it is. It widens r²SCAN's band gap by 0.02 eV, and the same change turns the 0.23 eV in HSE06 into 0.25 eV.", "Some polarisation reaches 1 per μm at 0.63 eV, and at 0.76 eV all of them do, a spread of 0.13 eV. The first polarisation lies at 17° from a and the last at 41° from c, 90° apart.", "Up to 8 eV, the mean ε₂, smoothed by 0.1 eV, has peaks of 24 at 1.4 eV and 25 at 3.3 eV.", "Light of 589 nm lies above the direct gap, so the index there is the real part of a complex one, which we haven't tested and which can change fast with the wavelength. The mean index rises by 0.0156 from 656 to 486 nm, for an Abbe number of 224.8, which doesn't count, since the crystal absorbs at or near those wavelengths.", "Sunlight (AM1.5G) offers 69.0 mA/cm² above the band gap of 0.25 eV, of which a film 500 nm thick on a mirror, with no reflection at its front, absorbs 60.5 by direct transitions. With only the radiative loss of a perfect absorber with that gap, a film's efficiency would be 2.6%.", "Without the coupling, by the same functional and shift, absorption would reach 1 per μm at 0.70 eV, which is 0.47 eV above its band gap of 0.23 eV; the spread between polarisations would be 0.21 eV; at 589 nm the absorption would be 45 per μm and the index 4.62; a film's efficiency would be 1.9%."]}, "run_times": {"this_property": ["r²SCAN single point (12 atoms, 36 k-points): 9 s on 4 vCPUs (AMD EPYC).", "HSE06 single point with band energies, 4 runs (12 atoms, 56 k-points): from 38 s (bands at 13 k-points) to 46 s (bands at 15 k-points) on 16 vCPUs (AMD EPYC), summing to 2.7 min.", "r²SCAN+SOC single point with band energies (12 atoms, 56 k-points, with a search for the band edges over many further k-points): 31 s on 16 vCPUs (AMD EPYC).", "r²SCAN+SOC ground state and band symmetries (12 atoms, 4×4×4 k-mesh): 85 s on 16 vCPUs (AMD EPYC).", "r²SCAN+SOC single point with independent-particle optics (12 atoms, 5×5×5 k-mesh, 10×10×10 k-mesh for the optics, 334 bands): 24 min on 16 vCPUs (Intel Xeon).", "r²SCAN single point with independent-particle optics (12 atoms, 5×5×5 k-mesh, 10×10×10 k-mesh for the optics, 167 bands): 78 s on 16 vCPUs (AMD EPYC).", "r²SCAN single point with independent-particle optics (12 atoms, 120 k-points, 60-point k-mesh for the optics, 167 bands, k·p interpolation between the k-points): 2.1 min on 4 vCPUs (AMD EPYC).", "Together these used 8.2 vCPU-hours."]}}